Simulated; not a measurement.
{"material": "amorphous La₀.₉Nb₀.₁O₁.₆ on GaN", "family": "amorphous insulators on GaN and silicon carbide", "design": {"channel": "GaN", "host": "La", "guest": "Nb", "share": 0.1, "nitrogen": 0}, "what": "one periodic stack of amorphous La₀.₉Nb₀.₁O₁.₆ and GaN(0001), with two interfaces", "formula": "Ga120La34Nb4H18N120O70", "method": "Quenched from the melt with the learned potential PET-MAD, and partly relaxed in r²SCAN with the channel's inner planes held. The barriers use this stack's line-up, HSE06 edges for the channel, and dielectric-dependent PBE0 edges for the vibrating glass. The channel is two mirrored halves, whose backs are capped with hydrogen and face each other across a gap.", "check_against_measurements": {"summary": "Barriers for holes were compared with 18 photoemission values from three groups, mostly of simple oxides on GaN. A change of insulator within one group's values was 0.63 eV off, against 1.03 eV for predicting no change, but among the metal oxides alone it was hardly better than predicting no change. Barriers for electrons failed the same check (1.6 eV off, no better than no change), and oxynitrides, the interface's own dipole and the other properties are unchecked.", "properties": {"barrier for holes": {"bar": "missed, with an error in a change of 0.63 eV, where 0.5 was allowed and predicting no change gives 1.03", "least_change_taken_as_resolved": "0.65 eV"}}, "failed": {"barrier for electrons": "an error in a change of 1.63 eV, against a bar of 0.50 and 1.60 for predicting no change"}}, "known_limit": "Against 12 measured cases on GaN and SiC, ten of this method's conduction edges were within about 0.8 eV, as often high as low. MgO's was about 3 eV too low, and that of an oxide of Al and Ti 1.5 eV too high. So a change in the barrier for electrons between insulators was no better than predicting none.", "caveats": ["By our own rule, a cell is partly crystallised if its cations' strongest Bragg peak is over half a perfect crystal's. Glassy ones have 0.15 to 0.4 of it, and some lie between.", "The hybrid's gaps of these glasses can miss those of real films by about 2 eV either way. Silica's is 9.9 eV against a measured 8.9 (Afanas'ev and Stesmans, 2000), and MgO's barriers on GaN are 2.3 eV for holes and 0.1 for electrons, against a measured 1.2 and 2.8 (Supardan and colleagues, 2019)."], "against_photoemission": "This very pair wasn't compared. In the check's La₂O₃ on GaN, the barrier for holes is 0.97 eV below one group's measured value. This design may miss by another amount.", "quench_ps": 13.8, "partly_crystallised": false, "strongest_bragg_peak_of_the_cations": 0.283, "barriers_ev": {"electrons": 2.104, "holes": -0.163}, "r2scan_gap_at_one_k_point_ev": 1.647, "largest_force_left_ev_angstrom": 0.17, "structure_from_learned_potential": {"lattice_angstrom": [[9.567, 5.524, 0.0], [-9.567, 5.524, 0.0], [0.0, 0.0, 48.655]], "sites_fractional": [["Ga", 0.005, 0.4999, 0.5746], ["Ga", 0.17, 0.831, 0.5793], ["Ga", 0.0007, 0.9972, 0.5695], ["Ga", 0.1618, 0.3301, 0.5725], ["Ga", 0.3339, 0.6567, 0.5786], ["Ga", 0.3307, 0.1618, 0.5765], ["Ga", 0.5052, 0.498, 0.5742], ["Ga", 0.6647, 0.8275, 0.5787], ["Ga", 0.4931, 0.9911, 0.5815], ["Ga", 0.6658, 0.3293, 0.5694], ["Ga", 0.835, 0.6652, 0.5759], ["Ga", 0.8338, 0.1665, 0.5783], ["N", 0.172, 0.6671, 0.5639], ["N", 0.3339, 0.9967, 0.5644], ["N", 0.166, 0.1634, 0.5618], ["N", 0.3357, 0.4932, 0.5624], ["N", 0.5011, 0.8306, 0.5655], ["N", 0.4985, 0.3277, 0.5622], ["N", 0.67, 0.6679, 0.5629], ["N", 0.8312, 0.9975, 0.5654], ["N", 0.6627, 0.1587, 0.5655], ["N", 0.8341, 0.4981, 0.5632], ["N", 0.0025, 0.8304, 0.5635], ["N", 0.9927, 0.3287, 0.5616], ["Ga", 0.1689, 0.668, 0.5236], ["Ga", 0.3338, 0.9989, 0.5242], ["Ga", 0.1683, 0.1674, 0.5217], ["Ga", 0.3341, 0.5007, 0.5226], ["Ga", 0.4996, 0.833, 0.5246], ["Ga", 0.4981, 0.3325, 0.5219], ["Ga", 0.6672, 0.6677, 0.5229], ["Ga", 0.831, 0.9994, 0.5231], ["Ga", 0.6653, 0.1626, 0.5233], ["Ga", 0.8349, 0.5011, 0.5222], ["Ga", 0.0014, 0.8316, 0.5226], ["Ga", 0.9984, 0.3326, 0.5222], ["N", 0.0, 0.5, 0.5101], ["N", 0.1667, 0.8333, 0.5101], ["N", 0.0, 0.0, 0.5101], ["N", 0.1667, 0.3333, 0.5101], ["N", 0.3333, 0.6667, 0.5101], ["N", 0.3333, 0.1667, 0.5101], ["N", 0.5, 0.5, 0.5101], ["N", 0.6667, 0.8333, 0.5101], ["N", 0.5, 0.0, 0.5101], ["N", 0.6667, 0.3333, 0.5101], ["N", 0.8333, 0.6667, 0.5101], ["N", 0.8333, 0.1667, 0.5101], ["Ga", 0.0, 0.5, 0.4699], ["Ga", 0.1667, 0.8333, 0.4699], ["Ga", 0.0, 0.0, 0.4699], ["Ga", 0.1667, 0.3333, 0.4699], ["Ga", 0.3333, 0.6667, 0.4699], ["Ga", 0.3333, 0.1667, 0.4699], ["Ga", 0.5, 0.5, 0.4699], ["Ga", 0.6667, 0.8333, 0.4699], ["Ga", 0.5, 0.0, 0.4699], ["Ga", 0.6667, 0.3333, 0.4699], ["Ga", 0.8333, 0.6667, 0.4699], ["Ga", 0.8333, 0.1667, 0.4699], ["N", 0.1667, 0.6667, 0.4567], ["N", 0.3333, 1.0, 0.4567], ["N", 0.1667, 0.1667, 0.4567], ["N", 0.3333, 0.5, 0.4567], ["N", 0.5, 0.8333, 0.4567], ["N", 0.5, 0.3333, 0.4567], ["N", 0.6667, 0.6667, 0.4567], ["N", 0.8333, 1.0, 0.4567], ["N", 0.6667, 0.1667, 0.4567], ["N", 0.8333, 0.5, 0.4567], ["N", 0.0, 0.8333, 0.4567], ["N", 1.0, 0.3333, 0.4567], ["Ga", 0.1667, 0.6667, 0.4165], ["Ga", 0.3333, 1.0, 0.4165], ["Ga", 0.1667, 0.1667, 0.4165], ["Ga", 0.3333, 0.5, 0.4165], ["Ga", 0.5, 0.8333, 0.4165], ["Ga", 0.5, 0.3333, 0.4165], ["Ga", 0.6667, 0.6667, 0.4165], ["Ga", 0.8333, 1.0, 0.4165], ["Ga", 0.6667, 0.1667, 0.4165], ["Ga", 0.8333, 0.5, 0.4165], ["Ga", 0.0, 0.8333, 0.4165], ["Ga", 1.0, 0.3333, 0.4165], ["N", 0.0, 0.5, 0.4034], ["N", 0.1667, 0.8333, 0.4034], ["N", 0.0, 0.0, 0.4034], ["N", 0.1667, 0.3333, 0.4034], ["N", 0.3333, 0.6667, 0.4034], ["N", 0.3333, 0.1667, 0.4034], ["N", 0.5, 0.5, 0.4034], ["N", 0.6667, 0.8333, 0.4034], ["N", 0.5, 0.0, 0.4034], ["N", 0.6667, 0.3333, 0.4034], ["N", 0.8333, 0.6667, 0.4034], ["N", 0.8333, 0.1667, 0.4034], ["Ga", 0.0, 0.5, 0.3631], ["Ga", 0.1667, 0.8333, 0.3631], ["Ga", 0.0, 0.0, 0.3631], ["Ga", 0.1667, 0.3333, 0.3631], ["Ga", 0.3333, 0.6667, 0.3631], ["Ga", 0.3333, 0.1667, 0.3631], ["Ga", 0.5, 0.5, 0.3631], ["Ga", 0.6667, 0.8333, 0.3631], ["Ga", 0.5, 0.0, 0.3631], ["Ga", 0.6667, 0.3333, 0.3631], ["Ga", 0.8333, 0.6667, 0.3631], ["Ga", 0.8333, 0.1667, 0.3631], ["N", 0.1667, 0.6667, 0.35], ["N", 0.3333, 1.0, 0.35], ["N", 0.1667, 0.1667, 0.35], ["N", 0.3333, 0.5, 0.35], ["N", 0.5, 0.8333, 0.35], ["N", 0.5, 0.3333, 0.35], ["N", 0.6667, 0.6667, 0.35], ["N", 0.8333, 1.0, 0.35], ["N", 0.6667, 0.1667, 0.35], ["N", 0.8333, 0.5, 0.35], ["N", 0.0, 0.8333, 0.35], ["N", 1.0, 0.3333, 0.35], ["H", 0.3333, 1.0, 0.329], ["H", 0.1667, 0.1667, 0.329], ["H", 0.3333, 0.5, 0.329], ["H", 0.5, 0.8333, 0.329], ["H", 0.6667, 0.6667, 0.329], ["H", 0.6667, 0.1667, 0.329], ["H", 0.8333, 0.5, 0.329], ["H", 0.0, 0.8333, 0.329], ["H", 1.0, 0.3333, 0.329], ["Ga", 0.0014, 0.4998, 0.9979], ["Ga", 0.1639, 0.8415, 0.9985], ["Ga", 0.9968, 0.0009, 0.9982], ["Ga", 0.1804, 0.336, 0.9995], ["Ga", 0.3313, 0.6701, 0.9986], ["Ga", 0.3343, 0.1643, 0.0097], ["Ga", 0.5017, 0.5019, 0.0086], ["Ga", 0.6566, 0.8255, 0.0006], ["Ga", 0.4997, 0.0013, 0.001], ["Ga", 0.6728, 0.3373, 0.9961], ["Ga", 0.8347, 0.6717, 0.9972], ["Ga", 0.8264, 0.1588, 0.9981], ["N", 0.1641, 0.6707, 0.0117], ["N", 0.3326, 0.9979, 0.0152], ["N", 0.1666, 0.1652, 0.0138], ["N", 0.3358, 0.5054, 0.014], ["N", 0.4957, 0.8329, 0.0137], ["N", 0.5035, 0.3337, 0.0128], ["N", 0.6696, 0.6658, 0.0143], ["N", 0.8275, 0.9946, 0.0124], ["N", 0.6681, 0.1713, 0.0125], ["N", 0.8348, 0.5031, 0.0114], ["N", 0.9972, 0.8366, 0.0126], ["N", 0.0038, 0.3291, 0.0104], ["Ga", 0.1658, 0.6672, 0.0524], ["Ga", 0.3329, 0.9962, 0.055], ["Ga", 0.1634, 0.1659, 0.0544], ["Ga", 0.3314, 0.5012, 0.0545], ["Ga", 0.4993, 0.8329, 0.0535], ["Ga", 0.5033, 0.3338, 0.0551], ["Ga", 0.6706, 0.6696, 0.0545], ["Ga", 0.8327, 0.9998, 0.0528], ["Ga", 0.6676, 0.1677, 0.0527], ["Ga", 0.8341, 0.5011, 0.052], ["Ga", 0.9997, 0.8337, 0.0526], ["Ga", 0.9995, 0.3327, 0.0521], ["N", 0.0, 0.5, 0.0665], ["N", 0.1667, 0.8333, 0.0665], ["N", 0.0, 0.0, 0.0665], ["N", 0.1667, 0.3333, 0.0665], ["N", 0.3333, 0.6667, 0.0665], ["N", 0.3333, 0.1667, 0.0665], ["N", 0.5, 0.5, 0.0665], ["N", 0.6667, 0.8333, 0.0665], ["N", 0.5, 0.0, 0.0665], ["N", 0.6667, 0.3333, 0.0665], ["N", 0.8333, 0.6667, 0.0665], ["N", 0.8333, 0.1667, 0.0665], ["Ga", 0.0, 0.5, 0.1068], ["Ga", 0.1667, 0.8333, 0.1068], ["Ga", 0.0, 0.0, 0.1068], ["Ga", 0.1667, 0.3333, 0.1068], ["Ga", 0.3333, 0.6667, 0.1068], ["Ga", 0.3333, 0.1667, 0.1068], ["Ga", 0.5, 0.5, 0.1068], ["Ga", 0.6667, 0.8333, 0.1068], ["Ga", 0.5, 0.0, 0.1068], ["Ga", 0.6667, 0.3333, 0.1068], ["Ga", 0.8333, 0.6667, 0.1068], ["Ga", 0.8333, 0.1667, 0.1068], ["N", 0.1667, 0.6667, 0.1199], ["N", 0.3333, 1.0, 0.1199], ["N", 0.1667, 0.1667, 0.1199], ["N", 0.3333, 0.5, 0.1199], ["N", 0.5, 0.8333, 0.1199], ["N", 0.5, 0.3333, 0.1199], ["N", 0.6667, 0.6667, 0.1199], ["N", 0.8333, 1.0, 0.1199], ["N", 0.6667, 0.1667, 0.1199], ["N", 0.8333, 0.5, 0.1199], ["N", 0.0, 0.8333, 0.1199], ["N", 1.0, 0.3333, 0.1199], ["Ga", 0.1667, 0.6667, 0.1601], ["Ga", 0.3333, 1.0, 0.1601], ["Ga", 0.1667, 0.1667, 0.1601], ["Ga", 0.3333, 0.5, 0.1601], ["Ga", 0.5, 0.8333, 0.1601], ["Ga", 0.5, 0.3333, 0.1601], ["Ga", 0.6667, 0.6667, 0.1601], ["Ga", 0.8333, 1.0, 0.1601], ["Ga", 0.6667, 0.1667, 0.1601], ["Ga", 0.8333, 0.5, 0.1601], ["Ga", 0.0, 0.8333, 0.1601], ["Ga", 1.0, 0.3333, 0.1601], ["N", 0.0, 0.5, 0.1733], ["N", 0.1667, 0.8333, 0.1733], ["N", 0.0, 0.0, 0.1733], ["N", 0.1667, 0.3333, 0.1733], ["N", 0.3333, 0.6667, 0.1733], ["N", 0.3333, 0.1667, 0.1733], ["N", 0.5, 0.5, 0.1733], ["N", 0.6667, 0.8333, 0.1733], ["N", 0.5, 0.0, 0.1733], ["N", 0.6667, 0.3333, 0.1733], ["N", 0.8333, 0.6667, 0.1733], ["N", 0.8333, 0.1667, 0.1733], ["Ga", 0.0, 0.5, 0.2135], ["Ga", 0.1667, 0.8333, 0.2135], ["Ga", 0.0, 0.0, 0.2135], ["Ga", 0.1667, 0.3333, 0.2135], ["Ga", 0.3333, 0.6667, 0.2135], ["Ga", 0.3333, 0.1667, 0.2135], ["Ga", 0.5, 0.5, 0.2135], ["Ga", 0.6667, 0.8333, 0.2135], ["Ga", 0.5, 0.0, 0.2135], ["Ga", 0.6667, 0.3333, 0.2135], ["Ga", 0.8333, 0.6667, 0.2135], ["Ga", 0.8333, 0.1667, 0.2135], ["N", 0.1667, 0.6667, 0.2267], ["N", 0.3333, 1.0, 0.2267], ["N", 0.1667, 0.1667, 0.2267], ["N", 0.3333, 0.5, 0.2267], ["N", 0.5, 0.8333, 0.2267], ["N", 0.5, 0.3333, 0.2267], ["N", 0.6667, 0.6667, 0.2267], ["N", 0.8333, 1.0, 0.2267], ["N", 0.6667, 0.1667, 0.2267], ["N", 0.8333, 0.5, 0.2267], ["N", 0.0, 0.8333, 0.2267], ["N", 1.0, 0.3333, 0.2267], ["H", 0.3333, 1.0, 0.2476], ["H", 0.1667, 0.1667, 0.2476], ["H", 0.3333, 0.5, 0.2476], ["H", 0.5, 0.8333, 0.2476], ["H", 0.6667, 0.6667, 0.2476], ["H", 0.6667, 0.1667, 0.2476], ["H", 0.8333, 0.5, 0.2476], ["H", 0.0, 0.8333, 0.2476], ["H", 1.0, 0.3333, 0.2476], ["O", 0.0075, 0.0426, 0.9612], ["O", 0.0812, 0.1024, 0.7921], ["La", 0.8758, 0.5797, 0.8238], ["O", 0.088, 0.3735, 0.7662], ["O", 0.189, 0.1126, 0.849], ["O", 0.4338, 0.3885, 0.9084], ["La", 0.9049, 0.11, 0.7623], ["O", 0.3174, 0.5739, 0.8949], ["La", 0.0223, 0.294, 0.9415], ["O", 0.8661, 0.1356, 0.8099], ["O", 0.6755, 0.8045, 0.6178], ["O", 0.8317, 0.3302, 0.8413], ["O", 0.3178, 0.6334, 0.7263], ["La", 0.1321, 0.4626, 0.6993], ["O", 0.0424, 0.344, 0.8662], ["O", 0.7708, 0.6385, 0.6661], ["O", 0.3499, 0.6183, 0.614], ["Nb", 0.6741, 0.6466, 0.6342], ["O", 0.0713, 0.9164, 0.7333], ["O", 0.4845, 0.318, 0.8502], ["O", 0.9942, 0.4808, 0.9602], ["O", 0.743, 0.8377, 0.7818], ["O", 0.8472, 0.2978, 0.9076], ["La", 0.3241, 0.4689, 0.7583], ["La", 0.6226, 0.5293, 0.8751], ["O", 0.8335, 0.0505, 0.8705], ["O", 0.3596, 0.2459, 0.6682], ["O", 0.3407, 0.8307, 0.8597], ["O", 0.3644, 0.0544, 0.9122], ["O", 0.8368, 0.179, 0.6171], ["La", 0.5726, 0.8558, 0.8726], ["O", 0.6693, 0.7103, 0.8395], ["Nb", 0.5975, 0.7187, 0.8034], ["La", 0.2359, 0.1314, 0.9406], ["Nb", 0.8361, 0.2238, 0.872], ["O", 0.6699, 0.3486, 0.9586], ["O", 0.1131, 0.1891, 0.9115], ["Nb", 0.9895, 0.3379, 0.6332], ["O", 0.9255, 0.256, 0.7185], ["La", 0.3354, 0.8078, 0.808], ["La", 0.5393, 0.4506, 0.6984], ["O", 0.618, 0.7712, 0.9646], ["O", 0.2993, 0.3697, 0.7145], ["O", 0.4054, 0.0528, 0.8125], ["La", 0.3224, 0.3739, 0.6357], ["O", 0.0926, 0.683, 0.9119], ["La", 0.3793, 0.0701, 0.8642], ["La", 0.6685, 0.1566, 0.8101], ["La", 0.3028, 0.8257, 0.9357], ["O", 0.6453, 0.7101, 0.9045], ["O", 0.1043, 0.6113, 0.8237], ["La", 0.8711, 0.8037, 0.7072], ["O", 0.1604, 0.8329, 0.6165], ["O", 0.4356, 0.6959, 0.7807], ["O", 0.3555, 0.045, 0.7038], ["La", 0.5555, 0.8112, 0.734], ["O", 0.2638, 0.4056, 0.8251], ["O", 0.2232, 0.6706, 0.6696], ["O", 0.0144, 0.4961, 0.6124], ["O", 0.9627, 0.0092, 0.6825], ["La", 0.3603, 0.2773, 0.8102], ["O", 0.237, 0.3417, 0.963], ["O", 0.1799, 0.8985, 0.9624], ["O", 0.9941, 0.8159, 0.8122], ["O", 0.8362, 0.6621, 0.6136], ["O", 0.5866, 0.931, 0.916], ["La", 0.0511, 0.3779, 0.8138], ["O", 0.69, 0.1259, 0.7621], ["La", 0.8757, 0.5539, 0.9323], ["O", 0.6282, 0.1144, 0.8673], ["O", 0.3168, 0.1753, 0.6131], ["La", 0.3163, 0.0245, 0.6465], ["La", 0.4866, 0.1317, 0.7431], ["O", 0.4757, 0.0059, 0.9645], ["La", 0.8526, 0.3989, 0.7436], ["O", 0.9216, 0.3976, 0.6621], ["La", 0.8127, 0.0882, 0.6864], ["La", 0.7827, 0.8975, 0.9358], ["La", 0.9565, 0.9901, 0.8321], ["La", 0.2166, 0.8001, 0.7139], ["O", 0.5522, 0.4905, 0.6113], ["O", 0.5121, 0.5898, 0.658], ["O", 0.8136, 0.4061, 0.79], ["La", 0.6153, 0.147, 0.9315], ["O", 0.5598, 0.8682, 0.8212], ["O", 0.4736, 0.9728, 0.6191], ["O", 0.6228, 0.6519, 0.7219], ["O", 0.0082, 0.5872, 0.7167], ["O", 0.1031, 0.3123, 0.6606], ["La", 0.1475, 0.6107, 0.8742], ["La", 0.1525, 0.9537, 0.7775], ["O", 0.5715, 0.9096, 0.6895], ["O", 0.3403, 0.2002, 0.7618], ["La", 0.4427, 0.7755, 0.6491], ["O", 0.643, 0.3493, 0.7229], ["O", 0.7956, 0.9553, 0.7256], ["La", 0.2487, 0.327, 0.8754], ["O", 0.1268, 0.3156, 0.6089], ["O", 0.5345, 0.5291, 0.7931], ["O", 0.1141, 0.8623, 0.6745], ["O", 0.3183, 0.6544, 0.9613], ["La", 0.0104, 0.661, 0.6492], ["O", 0.3186, 0.8907, 0.7592], ["La", 0.4431, 0.5714, 0.9349], ["O", 0.833, 0.6929, 0.9597], ["O", 0.8067, 0.1359, 0.9597], ["O", 0.8407, 0.5679, 0.8721], ["La", 0.1916, 0.1261, 0.703]]}, "structure_after_r2scan": {"lattice_angstrom": [[9.567, 5.524, 0.0], [-9.567, 5.524, 0.0], [0.0, 0.0, 48.655]], "sites_fractional": [["Ga", 0.005, 0.5016, 0.5754], ["Ga", 0.1697, 0.8328, 0.58], ["Ga", 0.001, 0.9984, 0.5708], ["Ga", 0.16, 0.3294, 0.5732], ["Ga", 0.333, 0.6573, 0.5789], ["Ga", 0.3307, 0.1623, 0.577], ["Ga", 0.5053, 0.4986, 0.5749], ["Ga", 0.6642, 0.8289, 0.5789], ["Ga", 0.4923, 0.9919, 0.5819], ["Ga", 0.6658, 0.3303, 0.5705], ["Ga", 0.834, 0.6662, 0.5765], ["Ga", 0.8338, 0.1679, 0.5787], ["N", 0.1713, 0.6683, 0.564], ["N", 0.3334, 0.9975, 0.5643], ["N", 0.1658, 0.1636, 0.5618], ["N", 0.3349, 0.4928, 0.5626], ["N", 0.5004, 0.8311, 0.5654], ["N", 0.499, 0.3289, 0.5623], ["N", 0.6692, 0.6686, 0.5629], ["N", 0.8315, 0.9988, 0.5653], ["N", 0.6626, 0.1598, 0.5652], ["N", 0.834, 0.4992, 0.5634], ["N", 0.0015, 0.8313, 0.5636], ["N", 0.9927, 0.331, 0.5617], ["Ga", 0.1688, 0.6682, 0.5241], ["Ga", 0.3337, 0.999, 0.5245], ["Ga", 0.168, 0.1673, 0.5222], ["Ga", 0.3339, 0.5004, 0.5231], ["Ga", 0.4995, 0.8331, 0.525], ["Ga", 0.4983, 0.3326, 0.5224], ["Ga", 0.6671, 0.6678, 0.5233], ["Ga", 0.8313, 0.9996, 0.5236], ["Ga", 0.6651, 0.1629, 0.5239], ["Ga", 0.8348, 0.5011, 0.5228], ["Ga", 0.0014, 0.8319, 0.5231], ["Ga", 0.9984, 0.3331, 0.5226], ["N", 0.0, 0.5, 0.5101], ["N", 0.1667, 0.8333, 0.5101], ["N", 0.0, 0.0, 0.5101], ["N", 0.1667, 0.3333, 0.5101], ["N", 0.3333, 0.6667, 0.5101], ["N", 0.3333, 0.1667, 0.5101], ["N", 0.5, 0.5, 0.5101], ["N", 0.6667, 0.8333, 0.5101], ["N", 0.5, 0.0, 0.5101], ["N", 0.6667, 0.3333, 0.5101], ["N", 0.8333, 0.6667, 0.5101], ["N", 0.8333, 0.1667, 0.5101], ["Ga", 0.0, 0.5, 0.4699], ["Ga", 0.1667, 0.8333, 0.4699], ["Ga", 0.0, 0.0, 0.4699], ["Ga", 0.1667, 0.3333, 0.4699], ["Ga", 0.3333, 0.6667, 0.4699], ["Ga", 0.3333, 0.1667, 0.4699], ["Ga", 0.5, 0.5, 0.4699], ["Ga", 0.6667, 0.8333, 0.4699], ["Ga", 0.5, 0.0, 0.4699], ["Ga", 0.6667, 0.3333, 0.4699], ["Ga", 0.8333, 0.6667, 0.4699], ["Ga", 0.8333, 0.1667, 0.4699], ["N", 0.1667, 0.6667, 0.4567], ["N", 0.3333, 1.0, 0.4567], ["N", 0.1667, 0.1667, 0.4567], ["N", 0.3333, 0.5, 0.4567], ["N", 0.5, 0.8333, 0.4567], ["N", 0.5, 0.3333, 0.4567], ["N", 0.6667, 0.6667, 0.4567], ["N", 0.8333, 1.0, 0.4567], ["N", 0.6667, 0.1667, 0.4567], ["N", 0.8333, 0.5, 0.4567], ["N", 0.0, 0.8333, 0.4567], ["N", 1.0, 0.3333, 0.4567], ["Ga", 0.1667, 0.6667, 0.4165], ["Ga", 0.3333, 1.0, 0.4165], ["Ga", 0.1667, 0.1667, 0.4165], ["Ga", 0.3333, 0.5, 0.4165], ["Ga", 0.5, 0.8333, 0.4165], ["Ga", 0.5, 0.3333, 0.4165], ["Ga", 0.6667, 0.6667, 0.4165], ["Ga", 0.8333, 1.0, 0.4165], ["Ga", 0.6667, 0.1667, 0.4165], ["Ga", 0.8333, 0.5, 0.4165], ["Ga", 0.0, 0.8333, 0.4165], ["Ga", 1.0, 0.3333, 0.4165], ["N", 0.0, 0.5, 0.4034], ["N", 0.1667, 0.8333, 0.4034], ["N", 0.0, 0.0, 0.4034], ["N", 0.1667, 0.3333, 0.4034], ["N", 0.3333, 0.6667, 0.4034], ["N", 0.3333, 0.1667, 0.4034], ["N", 0.5, 0.5, 0.4034], ["N", 0.6667, 0.8333, 0.4034], ["N", 0.5, 0.0, 0.4034], ["N", 0.6667, 0.3333, 0.4034], ["N", 0.8333, 0.6667, 0.4034], ["N", 0.8333, 0.1667, 0.4034], ["Ga", 0.0, 0.5, 0.3631], ["Ga", 0.1667, 0.8333, 0.3631], ["Ga", 0.0, 0.0, 0.3631], ["Ga", 0.1667, 0.3333, 0.3631], ["Ga", 0.3333, 0.6667, 0.3631], ["Ga", 0.3333, 0.1667, 0.3631], ["Ga", 0.5, 0.5, 0.3631], ["Ga", 0.6667, 0.8333, 0.3631], ["Ga", 0.5, 0.0, 0.3631], ["Ga", 0.6667, 0.3333, 0.3631], ["Ga", 0.8333, 0.6667, 0.3631], ["Ga", 0.8333, 0.1667, 0.3631], ["N", 0.1667, 0.6667, 0.35], ["N", 0.3333, 1.0, 0.35], ["N", 0.1667, 0.1667, 0.35], ["N", 0.3333, 0.5, 0.35], ["N", 0.5, 0.8333, 0.35], ["N", 0.5, 0.3333, 0.35], ["N", 0.6667, 0.6667, 0.35], ["N", 0.8333, 1.0, 0.35], ["N", 0.6667, 0.1667, 0.35], ["N", 0.8333, 0.5, 0.35], ["N", 0.0, 0.8333, 0.35], ["N", 1.0, 0.3333, 0.35], ["H", 0.3333, 1.0, 0.329], ["H", 0.1667, 0.1667, 0.329], ["H", 0.3333, 0.5, 0.329], ["H", 0.5, 0.8333, 0.329], ["H", 0.6667, 0.6667, 0.329], ["H", 0.6667, 0.1667, 0.329], ["H", 0.8333, 0.5, 0.329], ["H", 0.0, 0.8333, 0.329], ["H", 1.0, 0.3333, 0.329], ["Ga", 0.0012, 0.5031, 0.9979], ["Ga", 0.1649, 0.8442, 0.9988], ["Ga", 0.9963, 0.0004, 0.9979], ["Ga", 0.1788, 0.3381, 0.9994], ["Ga", 0.3319, 0.6738, 0.9988], ["Ga", 0.334, 0.1628, 0.0087], ["Ga", 0.5011, 0.503, 0.0076], ["Ga", 0.6593, 0.8287, 0.0001], ["Ga", 0.5015, 0.0052, 0.0011], ["Ga", 0.6734, 0.3399, 0.9965], ["Ga", 0.8356, 0.6726, 0.9973], ["Ga", 0.8282, 0.1622, 0.9978], ["N", 0.1645, 0.6729, 0.0121], ["N", 0.3337, 0.9987, 0.016], ["N", 0.1675, 0.1669, 0.0135], ["N", 0.336, 0.5076, 0.014], ["N", 0.4982, 0.8362, 0.0136], ["N", 0.5022, 0.3345, 0.013], ["N", 0.669, 0.667, 0.0141], ["N", 0.8286, 0.9976, 0.0125], ["N", 0.6706, 0.1743, 0.0128], ["N", 0.8353, 0.5049, 0.0121], ["N", 0.9975, 0.8379, 0.013], ["N", 0.0041, 0.332, 0.0108], ["Ga", 0.1656, 0.6675, 0.0522], ["Ga", 0.333, 0.9967, 0.055], ["Ga", 0.1636, 0.1659, 0.0538], ["Ga", 0.3316, 0.5015, 0.0541], ["Ga", 0.4996, 0.8334, 0.0531], ["Ga", 0.503, 0.3337, 0.0545], ["Ga", 0.6703, 0.6695, 0.054], ["Ga", 0.8328, 0.0002, 0.0524], ["Ga", 0.6681, 0.1682, 0.0526], ["Ga", 0.8342, 0.5014, 0.052], ["Ga", 0.9996, 0.8339, 0.0525], ["Ga", 0.9993, 0.333, 0.0518], ["N", 0.0, 0.5, 0.0665], ["N", 0.1667, 0.8333, 0.0665], ["N", 0.0, 0.0, 0.0665], ["N", 0.1667, 0.3333, 0.0665], ["N", 0.3333, 0.6667, 0.0665], ["N", 0.3333, 0.1667, 0.0665], ["N", 0.5, 0.5, 0.0665], ["N", 0.6667, 0.8333, 0.0665], ["N", 0.5, 0.0, 0.0665], ["N", 0.6667, 0.3333, 0.0665], ["N", 0.8333, 0.6667, 0.0665], ["N", 0.8333, 0.1667, 0.0665], ["Ga", 0.0, 0.5, 0.1068], ["Ga", 0.1667, 0.8333, 0.1068], ["Ga", 0.0, 0.0, 0.1068], ["Ga", 0.1667, 0.3333, 0.1068], ["Ga", 0.3333, 0.6667, 0.1068], ["Ga", 0.3333, 0.1667, 0.1068], ["Ga", 0.5, 0.5, 0.1068], ["Ga", 0.6667, 0.8333, 0.1068], ["Ga", 0.5, 0.0, 0.1068], ["Ga", 0.6667, 0.3333, 0.1068], ["Ga", 0.8333, 0.6667, 0.1068], ["Ga", 0.8333, 0.1667, 0.1068], ["N", 0.1667, 0.6667, 0.1199], ["N", 0.3333, 1.0, 0.1199], ["N", 0.1667, 0.1667, 0.1199], ["N", 0.3333, 0.5, 0.1199], ["N", 0.5, 0.8333, 0.1199], ["N", 0.5, 0.3333, 0.1199], ["N", 0.6667, 0.6667, 0.1199], ["N", 0.8333, 1.0, 0.1199], ["N", 0.6667, 0.1667, 0.1199], ["N", 0.8333, 0.5, 0.1199], ["N", 0.0, 0.8333, 0.1199], ["N", 1.0, 0.3333, 0.1199], ["Ga", 0.1667, 0.6667, 0.1601], ["Ga", 0.3333, 1.0, 0.1601], ["Ga", 0.1667, 0.1667, 0.1601], ["Ga", 0.3333, 0.5, 0.1601], ["Ga", 0.5, 0.8333, 0.1601], ["Ga", 0.5, 0.3333, 0.1601], ["Ga", 0.6667, 0.6667, 0.1601], ["Ga", 0.8333, 1.0, 0.1601], ["Ga", 0.6667, 0.1667, 0.1601], ["Ga", 0.8333, 0.5, 0.1601], ["Ga", 0.0, 0.8333, 0.1601], ["Ga", 1.0, 0.3333, 0.1601], ["N", 0.0, 0.5, 0.1733], ["N", 0.1667, 0.8333, 0.1733], ["N", 0.0, 0.0, 0.1733], ["N", 0.1667, 0.3333, 0.1733], ["N", 0.3333, 0.6667, 0.1733], ["N", 0.3333, 0.1667, 0.1733], ["N", 0.5, 0.5, 0.1733], ["N", 0.6667, 0.8333, 0.1733], ["N", 0.5, 0.0, 0.1733], ["N", 0.6667, 0.3333, 0.1733], ["N", 0.8333, 0.6667, 0.1733], ["N", 0.8333, 0.1667, 0.1733], ["Ga", 0.0, 0.5, 0.2135], ["Ga", 0.1667, 0.8333, 0.2135], ["Ga", 0.0, 0.0, 0.2135], ["Ga", 0.1667, 0.3333, 0.2135], ["Ga", 0.3333, 0.6667, 0.2135], ["Ga", 0.3333, 0.1667, 0.2135], ["Ga", 0.5, 0.5, 0.2135], ["Ga", 0.6667, 0.8333, 0.2135], ["Ga", 0.5, 0.0, 0.2135], ["Ga", 0.6667, 0.3333, 0.2135], ["Ga", 0.8333, 0.6667, 0.2135], ["Ga", 0.8333, 0.1667, 0.2135], ["N", 0.1667, 0.6667, 0.2267], ["N", 0.3333, 1.0, 0.2267], ["N", 0.1667, 0.1667, 0.2267], ["N", 0.3333, 0.5, 0.2267], ["N", 0.5, 0.8333, 0.2267], ["N", 0.5, 0.3333, 0.2267], ["N", 0.6667, 0.6667, 0.2267], ["N", 0.8333, 1.0, 0.2267], ["N", 0.6667, 0.1667, 0.2267], ["N", 0.8333, 0.5, 0.2267], ["N", 0.0, 0.8333, 0.2267], ["N", 1.0, 0.3333, 0.2267], ["H", 0.3333, 1.0, 0.2476], ["H", 0.1667, 0.1667, 0.2476], ["H", 0.3333, 0.5, 0.2476], ["H", 0.5, 0.8333, 0.2476], ["H", 0.6667, 0.6667, 0.2476], ["H", 0.6667, 0.1667, 0.2476], ["H", 0.8333, 0.5, 0.2476], ["H", 0.0, 0.8333, 0.2476], ["H", 1.0, 0.3333, 0.2476], ["O", 0.0016, 0.0422, 0.9615], ["O", 0.0635, 0.12, 0.7935], ["La", 0.8813, 0.6124, 0.8268], ["O", 0.0684, 0.3868, 0.7679], ["O", 0.1871, 0.132, 0.85], ["O", 0.4328, 0.408, 0.9076], ["La", 0.8803, 0.1227, 0.7647], ["O", 0.336, 0.6149, 0.8946], ["La", 0.0216, 0.3099, 0.9401], ["O", 0.8449, 0.1537, 0.8148], ["O", 0.6733, 0.8098, 0.6174], ["O", 0.8415, 0.3656, 0.8446], ["O", 0.2964, 0.6434, 0.7261], ["La", 0.1161, 0.4702, 0.6998], ["O", 0.0435, 0.3595, 0.8697], ["O", 0.7678, 0.6514, 0.6661], ["O", 0.3436, 0.6165, 0.6141], ["Nb", 0.6697, 0.6521, 0.6344], ["O", 0.0545, 0.9254, 0.733], ["O", 0.4945, 0.3303, 0.8479], ["O", 0.9928, 0.487, 0.9606], ["O", 0.7303, 0.8509, 0.7817], ["O", 0.8402, 0.3093, 0.9084], ["La", 0.3041, 0.479, 0.7589], ["La", 0.6198, 0.5418, 0.8741], ["O", 0.8289, 0.0629, 0.8742], ["O", 0.3516, 0.2532, 0.6684], ["O", 0.3376, 0.8536, 0.8612], ["O", 0.3669, 0.0736, 0.913], ["O", 0.8319, 0.183, 0.6166], ["La", 0.5598, 0.8667, 0.8746], ["O", 0.6952, 0.6978, 0.8336], ["Nb", 0.5901, 0.715, 0.8025], ["La", 0.2322, 0.1417, 0.9407], ["Nb", 0.8335, 0.2387, 0.8726], ["O", 0.6666, 0.3574, 0.9596], ["O", 0.1088, 0.1954, 0.9121], ["Nb", 0.9842, 0.3414, 0.6336], ["O", 0.9091, 0.2741, 0.7199], ["La", 0.3345, 0.8223, 0.8076], ["La", 0.5231, 0.4566, 0.6997], ["O", 0.6286, 0.7831, 0.964], ["O", 0.2852, 0.379, 0.7151], ["O", 0.4071, 0.0696, 0.8129], ["La", 0.3178, 0.3777, 0.6351], ["O", 0.099, 0.6939, 0.9131], ["La", 0.3745, 0.0847, 0.8641], ["La", 0.6672, 0.214, 0.8126], ["La", 0.3094, 0.8422, 0.9354], ["O", 0.6496, 0.7317, 0.9035], ["O", 0.1116, 0.6339, 0.8243], ["La", 0.8538, 0.8194, 0.7071], ["O", 0.1573, 0.8389, 0.6167], ["O", 0.4309, 0.7099, 0.7787], ["O", 0.3459, 0.055, 0.7046], ["La", 0.5372, 0.8171, 0.734], ["O", 0.2579, 0.4197, 0.8273], ["O", 0.2143, 0.6861, 0.6694], ["O", 0.0131, 0.5017, 0.613], ["O", 0.9465, 0.0271, 0.6834], ["La", 0.3508, 0.2885, 0.8103], ["O", 0.2337, 0.3496, 0.9631], ["O", 0.1854, 0.9129, 0.964], ["O", 0.0046, 0.8449, 0.8148], ["O", 0.8322, 0.6654, 0.6138], ["O", 0.5701, 0.9376, 0.9186], ["La", 0.0464, 0.3944, 0.8155], ["O", 0.6852, 0.164, 0.7655], ["La", 0.8772, 0.5667, 0.9302], ["O", 0.6277, 0.1337, 0.868], ["O", 0.3187, 0.1792, 0.6133], ["La", 0.3146, 0.032, 0.6484], ["La", 0.4728, 0.1411, 0.7448], ["O", 0.4777, 0.026, 0.9656], ["La", 0.8417, 0.4214, 0.7453], ["O", 0.9027, 0.3856, 0.662], ["La", 0.7929, 0.1045, 0.6879], ["La", 0.7863, 0.9207, 0.934], ["La", 0.9482, 0.0075, 0.8334], ["La", 0.2028, 0.8107, 0.7145], ["O", 0.5507, 0.4916, 0.6116], ["O", 0.5071, 0.5963, 0.6575], ["O", 0.8094, 0.4439, 0.7925], ["La", 0.6118, 0.1637, 0.9313], ["O", 0.5285, 0.8149, 0.8265], ["O", 0.4705, 0.9743, 0.6189], ["O", 0.6093, 0.6647, 0.7211], ["O", 0.9912, 0.5996, 0.7147], ["O", 0.1103, 0.336, 0.6603], ["La", 0.1536, 0.629, 0.874], ["La", 0.1373, 0.9698, 0.7772], ["O", 0.5552, 0.9205, 0.6882], ["O", 0.3222, 0.206, 0.7625], ["La", 0.4342, 0.779, 0.6496], ["O", 0.6285, 0.3618, 0.725], ["O", 0.7759, 0.9709, 0.7268], ["La", 0.2447, 0.3387, 0.8755], ["O", 0.1164, 0.3046, 0.6089], ["O", 0.5076, 0.5247, 0.7904], ["O", 0.1069, 0.8817, 0.6734], ["O", 0.3223, 0.6688, 0.9617], ["La", 0.0052, 0.6727, 0.6502], ["O", 0.3041, 0.9005, 0.7601], ["La", 0.4498, 0.5944, 0.9337], ["O", 0.8377, 0.6952, 0.9604], ["O", 0.8092, 0.1463, 0.9597], ["O", 0.8373, 0.5853, 0.8779], ["La", 0.1767, 0.1358, 0.7027]]}, "definitions": "The barrier for holes is the channel's valence edge less the insulator's, and that for electrons is the insulator's conduction edge less the channel's. By our own rule, the glass's valence edge passes over one filled level for every 20 anions, which in oxides usually puts it 0.2 to 0.7 eV under the highest, and with nitrogen can put it further. Its conduction edge passes over up to as many empty levels that are spread over fewer than ten atoms.", "run_times": ["r²SCAN and HSE06 on the channel's crystal (4 atoms): 11 s on 16 vCPUs (Intel Xeon).", "melt, quench and vibrations of the glass with PET-MAD, 6 runs (94 atoms): 1,575 to 2,378 s each on 4 vCPUs (AMD EPYC).", "r²SCAN relaxation of the glass in the DFT code, 6 runs (94 atoms): 323 to 930 s each on 16 vCPUs (Intel Xeon).", "levels of the glass in the DFT code, once with HSE06 and twice with dielectric-dependent PBE0, 6 runs (94 atoms): 277 to 584 s each on 16 vCPUs (AMD EPYC, Intel Xeon).", "melt and quench of the insulator on the channel with PET-MAD, 10 runs (276 atoms): 1,076 to 1,831 s each on 16 vCPUs (AMD EPYC).", "r²SCAN relaxation of the stack in the DFT code, 10 runs (366 atoms): 473 to 1,380 s each on 16 vCPUs (AMD EPYC, Intel Xeon)."]}